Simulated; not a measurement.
{"formula": "K4Fe2O5", "space_group": "P2_1/c", "property": "altermagnetism and spin splitting", "method": {"name": "r²SCAN+U (U = 2.5 eV on Fe)", "program": "dft", "known_error": "Its classing of a given order agreed with a second analysis for all 137 antiferromagnets in our tests, so it is as sure as the calculated order and structure."}, "notes": ["These values belong to the calculated collinear order, which may well not be the real one, and another order would have others.", "The remaining notes are on the crystal's structure and ground state.", "In our tests on oxides, the gap in r²SCAN with a U missed measured ones by 0.5 eV on average, and was about as often too wide as too narrow.", "r²SCAN+U can choose the wrong magnetic order, or give one to a crystal that really has none."], "caution": "The crystal's structure or ground state is in some doubt; see the notes after the results.", "values": {"is_altermagnet": false, "largest_spin_moment_within_a_sphere_μB": 3.63, "best_other_order_less_best_altermagnet_meV_per_magnetic_atom": -78}, "structure": {"cell": {"a": 6.401, "b": 5.923, "c": 9.972, "beta": 103.51}, "sites": [["K", "4e", 0.2332, 0.1213, 0.4836], ["K", "4e", 0.4043, 0.5913, 0.6629], ["Fe", "4e", 0.0932, 0.6135, 0.3449], ["O", "2a", 0, 0, 0], ["O", "4e", 0.0996, 0.1455, 0.7301], ["O", "4e", 0.3633, 0.7341, 0.403]], "relaxed_in": "r²SCAN+U (U = 2.5 eV on Fe)", "starting_structure": "a calculated one from the Materials Project"}, "ground_state": {"method": "r²SCAN+U", "program": "dft", "energy_above_hull_meV_per_atom": 0, "magnetic_order": "antiferromagnetic"}, "notes_on_the_results": {"notes": ["In the calculated order, spins are opposed in all of the Fe–Fe pairs at 3.57 Å and in all at 3.81 Å. The real crystal's pattern can be another.", "It isn't an altermagnet, since an inversion takes one spin's atoms to the other's, which makes the two spins' bands the same at every k-point. Of the orders that were searched, the best altermagnet lies 78 meV per Fe higher. That compares the best order of each sort on the structure and k-points of the search's rougher runs, and so leaves out what each gains by relaxing.", "The remaining notes are on the crystal's structure and ground state.", "Learned potentials relaxed some other structures of this formula and put them higher, and DFT didn't calculate them, so one may still be lower."]}}